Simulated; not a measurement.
{"formula": "Sc2RhCu", "space_group": "Fm-3m", "property": "relaxed structure and formation energy", "method": {"name": "r²SCAN", "program": "dft", "known_error": "On alloys and other crystals with few anions or none in our tests, it missed measured formation enthalpies by 0.05 eV per atom and volumes by 1.5% on average. Its competing phases and elements may have used any of our builds. Put on one zero, their energies agreed within 0.13 meV per atom in nine of ten, but about one magnetic run in fifty ended in another state."}, "notes": ["A learned potential took the relaxation's first steps, and DFT finished it. No distortion of lower symmetry was looked for, except any that an order of spins or orbitals brings, so the crystal may be unstable against one.", "The hull is built from a list of measured and predicted phases of these elements, in the same method. Most of those were relaxed by a learned potential and then loosely by DFT, which in a few left the potential's cell as it was.", "In our tests the cohesive energies of 22 transition metals missed by 0.4 eV per atom on average, and a compound carries its elements' errors in proportion.", "The states at the Fermi level are averaged over about 0.1 eV.", "The formation energy is relative to hcp Sc (ferromagnetic in r²SCAN, unlike the real metal; the moments lower that metal by about 40 meV per Sc atom), fcc Rh and fcc Cu.", "The relaxed crystal is itself among the listed phases, one from the Materials Project."], "structure": {"cell": {"a": 6.451}, "sites": [["Sc", "8c", 0.25, 0.25, 0.25], ["Rh", "4a", 0, 0, 0], ["Cu", "4b", 0.5, 0.5, 0.5]], "relaxed_in": "r²SCAN", "before_relaxation": {"source": "a calculated one from the Materials Project", "space_group": "Fm-3m", "cell": {"a": 6.462}, "sites": [["Sc", "8c", 0.25, 0.25, 0.25], ["Rh", "4a", 0, 0, 0], ["Cu", "4b", 0.5, 0.5, 0.5]]}}, "values": {"formation_energy_eV_per_atom": -0.655, "energy_above_hull_meV_per_atom": 17, "cohesive_energy_eV_per_atom": 5.0, "band_gap_eV": 0.0, "states_at_fermi_level_per_eV_per_atom": 0.6, "unenhanced_sommerfeld_coefficient_mJ_per_K2_per_mol_of_atoms": 1.43, "density_g_per_cm3": 6.34, "volume_Å3_per_atom": 16.78, "magnetic_order": "none", "dimensions_of_bonding": 3, "is_polar": false, "nearest_neighbours_Å": {"Sc–Cu": 2.79, "Sc–Rh": 2.79}, "neighbours": {"Sc": "4 Rh at 2.79 Å, 4 Cu at 2.79 Å and 6 Sc at 3.23 Å", "Rh": "8 Sc at 2.79 Å and 6 Cu at 3.23 Å", "Cu": "8 Sc at 2.79 Å and 6 Rh at 3.23 Å"}, "lowest_mixture_of_other_formulas": [{"formula": "ScCu", "space_group": "Pm-3m", "share_of_atoms": 0.5, "formation_energy_eV_per_atom": -0.27, "structure_is_from": "the Materials Project"}, {"formula": "ScRh", "space_group": "Pm-3m", "share_of_atoms": 0.5, "formation_energy_eV_per_atom": -1.075, "structure_is_from": "the Materials Project"}], "energy_above_that_mixture_meV_per_atom": 17}, "notes_on_the_results": {"notes": ["Another structure of this formula, one from Alexandria in space group Pmma, lies 16 meV per atom below the crystal. That structure has a formation energy of −0.671 eV per atom and 16.8 Å³ per atom, and is listed with 8 atoms in its primitive cell. On its own mesh of k-points, that structure's gap is zero in r²SCAN.", "No lower state came from starting with parallel or opposed spins."]}, "run_times": {"relaxation_and_ground_state": ["The learned potential PET-MAD, first guess at the structure, which DFT may not use (4 atoms): 9 s on 4 vCPUs (Intel Xeon).", "r²SCAN single point, 10 runs: from 5 s (4 atoms, 8×8×8 k-mesh, light settings) to 14 s (8 atoms, 256 k-points, spin-polarised, light settings) on 4 vCPUs (AMD EPYC), summing to 86 s.", "r²SCAN relaxation, 2 runs (4 atoms, 4 steps): 7 s (8×8×8 k-mesh) and 13 s (15×15×15 k-mesh) on 4 vCPUs (AMD EPYC).", "r²SCAN single point with band energies (4 atoms, 9×9×9 k-mesh, bands at 132 k-points): 7 s on 4 vCPUs (AMD EPYC).", "Together these used 8.1 vCPU-minutes."]}}